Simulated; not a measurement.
{"formula": "Cu2AuAsS4", "space_group": "I-42m", "property": "band gap", "method": {"name": "HSE06, without phonons or spin–orbit coupling, but for the values that name the coupling", "program": "dft", "known_error": "In our tests on 80 compounds of Cu or Ag, HSE06 missed the measured gap by 0.35 eV on average, and was usually too narrow."}, "notes": ["The change that spin–orbit coupling makes to the gap is from HSE06 made self-consistent with it.", "The remaining notes are on the crystal's structure and ground state.", "r²SCAN puts Cu's and Ag's filled d levels too high, so such a compound's gap is typically 0.6 to 1.1 eV too narrow, and can close."], "structure": {"cell": {"a": 5.463, "c": 10.349}, "sites": [["Cu", "4d", 0, 0.5, 0.25], ["Au", "2a", 0, 0, 0], ["As", "2b", 0, 0, 0.5], ["S", "8i", 0.2312, 0.2312, 0.3675]], "relaxed_in": "r²SCAN", "starting_structure": "a calculated one from the Alexandria database"}, "values": {"band_gap_eV": 0.72, "gap_type": "direct", "valence_top_at": "Γ", "conduction_bottom_at": "Γ", "least_direct_gap_eV": 0.72, "band_gap_with_spin_orbit_eV": 0.7, "least_direct_gap_with_spin_orbit_eV": 0.7}, "ground_state": {"method": "r²SCAN", "program": "dft", "energy_above_hull_meV_per_atom": 103, "band_gap_eV": 0.0, "band_gap_with_spin_orbit_eV": 0.0, "magnetic_order": "none"}, "notes_on_the_results": {"notes": ["The structure was relaxed as a metal's, since r²SCAN leaves it no gap."]}, "run_times": {"this_property": ["HSE06 single point with band energies, 2 runs (8 atoms, 5×5×5 k-mesh): 24 s (bands at 2 k-points) and 30 s (bands at 3 k-points) on 16 vCPUs (AMD EPYC).", "HSE06 single point (8 atoms, 5×5×5 k-mesh): 18 s on 16 vCPUs (AMD EPYC).", "HSE06+SOC single point (8 atoms, 5×5×5 k-mesh): 2.3 min on 16 vCPUs (AMD EPYC).", "HSE06+SOC single point with band energies (8 atoms, 5×5×5 k-mesh, bands at 3 k-points): 3.8 min on 16 vCPUs (AMD EPYC).", "Together these used 2.0 vCPU-hours."]}}